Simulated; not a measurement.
{"molecule": "Ru(CO)2(PMe3)", "what": "How dicarbonyl(trimethylphosphine)ruthenium ionises, takes up an electron and breaks into ions, in the gas", "formula": "C5H9O2PRu", "ligands": {"CO": "carbonyl", "PMe3": "trimethylphosphine"}, "about": "Each species is calculated as one molecule in vacuum, in its lowest form found. Molecules are chosen to fill series, and some have never been made.", "series": ["The ions of M(CO)2(PMe3), in the gas", "The ions of Ru(CO)2L (L neutral), in the gas", "The ions of Ru(CO)ₙ(PMe3), in the gas", "Ions by the loss of CO from M(CO)2(PMe3), in the gas", "Ions by the loss of CO from Ru(CO)2L (L neutral), in the gas", "Ions by the loss of CO from Ru(CO)ₙ(PMe3), in the gas", "Ions by the loss of PMe3 from M(CO)2(PMe3), in the gas", "Ions by the loss of L from Ru(CO)2L (L neutral), in the gas", "Ions by the loss of PMe3 from Ru(CO)ₙ(PMe3), in the gas"], "method": {"program": "PySCF 2.15.1, with density fitting. Our own code converges most of its orbitals, by direct minimisation, moves the atoms, and does some of its sums in a faster order.", "structures": "Relaxed in ωB97X-D3(BJ) and def2-TZVP (def2-SVP on C and H past 12 atoms), with core potentials beyond Kr, and with diffuse s and p functions for an anion. Differences of its forces gave the harmonic vibrations. Hirshfeld's charges and spins rest on spherical, spin-restricted Hartree–Fock atoms in their ground configurations, with fractional fillings.", "search": "A neutral's shapes, conformers and spins were searched with the learned potential OrbMol-v2, and then with DFT. Each ion was relaxed in its likely spins, first in def2-SVP, from the neutral's structure, from forms that the potential proposed and, with up to 8 atoms, from stretched and bent ones. It's the lowest form that any start reached, even if its bonds changed. Other isomers weren't searched for, and may lie lower.", "energies": "Differences of single points on those structures, with all electrons and scalar relativity (X2C), in x2c-TZVPPall with diffuse s, p and d functions (on H, x2c-TZVPall with a diffuse s). Each electronic state is the lowest found in ωB97X-D3(BJ), and the other methods start from it. Open shells are unrestricted, and so is a singlet where that was found to lower it. The main method is ωB97M-V, whose VV10 term is added after convergence, and B2GP-PLYP is a double hybrid. Each species has the spin that is lowest in ωB97M-V, unless all three other functionals put another lower. PBE0, and r²SCAN more so, tend to spread a hole or an extra electron too widely, which makes such ions too stable. An anion counts only if it holds its electron, in ωB97M-V and at its own structure, since the energy of one that doesn't depends on the basis.", "shared_terms": "Every method's value includes the same spin–orbit shift, from two-component X2C with Boettger's screening, in a split-valence basis, with 30% exact and 70% non-collinear Slater exchange, whose spin part is scaled where a transition metal's spin would otherwise change. In tests that scaling itself lowered a state by up to 0.14 eV (2% of an ionisation energy), and which states had it isn't recorded. The shift can also miss much of a degenerate level's lowering, which matters most in small radicals of heavy metals. Adiabatic values and thresholds are for 0 K, with the same unscaled zero-point energies. Vertical ones have none. An affinity is positive where the anion lies below the neutral.", "neutrals_whose_search_was_refined_in_PBE0-D3(BJ)_in_dft": ["CO", "Ru(CO)2", "PMe3"]}, "checks_against_measurements": ["On 24 measured vertical ionisation energies of transition metals' compounds (d⁰ and d¹⁰ halides and oxides, metallocenes and two carbonyls), ωB97M-V is off by a mean of 0.22 eV (2.3%), which passes the limit of 5% that was set beforehand, as do its trends. It had no case like this one, so this counts as unchecked.", "On 23 measured adiabatic ionisation energies of transition metals' compounds (small oxides, carbonyls, Cp compounds and three monofluorides), ωB97M-V is off by a mean of 0.22 eV (2.9%), which passes the limit of 5% that was set beforehand, as do its trends. It had no case like this one, so this counts as unchecked.", "On 36 measured adiabatic electron affinities of transition metals' compounds (mostly oxides and carbonyls, with only two halides), ωB97M-V is off by a mean of 0.20 eV (9.8%), which passes the limit of 12% that was set beforehand, as do its trends. It had no case like this one, so this counts as unchecked.", "On 14 measured vertical detachment energies (two thirds of them of metal halides' closed-shell anions), ωB97M-V is off by a mean of 0.13 eV (2.7%), but that is too few to judge. It gave no value for 1 more. Its mean signed error is -2.0%, and its largest is 0.22 eV. Its differences between related molecules are 17% off, and 5 of the 5 that are clearly not zero have the right sign. The other methods' mean errors are PBE0-D3(BJ) 11.1% on 14, r²SCAN-D4 15.0% on 14, B2GP-PLYP-D3(BJ) 5.4% on 14, CCSD(T) 1.2% on 14.", "On 16 measured thresholds of dissociative ionisation (of halomethanes, three hydrides and three carbonyls), ωB97M-V is off by a mean of 0.25 eV (2.1%), which passes the limit of 3% that was set beforehand, as do its trends. It had no case like this one, so this counts as unchecked.", "Vertical affinities and the other thresholds have no check of their own."], "check_of_the_search": "120 of these molecules, of up to 25 atoms, were drawn at random and calculated again from other starts, with twice the search. Of 63 main-group ones, 59 kept their ionisation energies and adiabatic affinity within 0.05 eV (about 0.5% of an ionisation energy), and in 1 a value changed by over 0.2 eV or only one search found the ion. Of 57 with a transition metal, 54 kept their ionisation energies and adiabatic affinity within 0.05 eV (about 0.5% of an ionisation energy), and in none a value changed by over 0.2 eV or only one search found the ion.", "check_in_a_second_code": "Psi4 1.11 repeated ωB97M-V's single points for 56 small molecules drawn at random, from its own first guess and with no search for the electronic state. Of 99 adiabatic ionisation energies and affinities, 88 agree within 0.02 eV (about 0.2% of an ionisation energy, or 1% of an affinity), and 9 differ by over 0.1 eV. In 8 of those Psi4's total energies are the higher, as they would be if it stopped in a higher state. The median difference is 0.3 meV. ", "doubts": ["Some of these results are doubtful; see the notes after them."], "ionisation": {"vertical_ionisation_energy": {"eV": {"ωB97M-V": 6.33, "PBE0-D3(BJ)": 6.39, "r²SCAN-D4": 6.47, "B2GP-PLYP-D3(BJ)": 6.79}, "agreement": "They agree on its sign, and span 0.46 eV (7% of ωB97M-V's).", "of_which_eV": {"spin–orbit": -0.01}}, "adiabatic_ionisation_energy": {"eV": {"ωB97M-V": 6.08, "PBE0-D3(BJ)": 6.22, "r²SCAN-D4": 6.35, "B2GP-PLYP-D3(BJ)": 6.67}, "agreement": "They agree on its sign, and span 0.59 eV (10% of ωB97M-V's).", "of_which_eV": {"zero-point": 0.01, "spin–orbit": -0.01}}, "the_ion's_relaxation_from_the_neutral's_structure_in_ωB97M-V_eV": -0.26, "the_orbital_that_is_emptied_in_ωB97M-V": {"percent_on": {"Ru 4d": 80, "Ru 5s": 16}, "rms_radius_Å": 1.3, "without_that_electron_it_is_a": "doublet"}}, "attachment": {"vertical_electron_affinity": {"eV": {"ωB97M-V": 0.61, "PBE0-D3(BJ)": 0.74, "r²SCAN-D4": 0.85, "B2GP-PLYP-D3(BJ)": 0.89}, "agreement": "They agree on its sign, and span 0.28 eV (46% of ωB97M-V's).", "of_which_eV": {"spin–orbit": 0.0}}, "adiabatic_electron_affinity": {"eV": {"ωB97M-V": 0.89, "PBE0-D3(BJ)": 1.07, "r²SCAN-D4": 1.27, "B2GP-PLYP-D3(BJ)": 1.22}, "agreement": "They agree on its sign, and span 0.38 eV (43% of ωB97M-V's).", "of_which_eV": {"zero-point": 0.04, "spin–orbit": 0.0}}, "anion's_vertical_detachment_energy": {"eV": {"ωB97M-V": 1.22, "PBE0-D3(BJ)": 1.32, "r²SCAN-D4": 1.4, "B2GP-PLYP-D3(BJ)": 1.47}, "agreement": "They agree on its sign, and span 0.25 eV (20% of ωB97M-V's).", "of_which_eV": {"spin–orbit": 0.0}}, "the_ion's_relaxation_from_the_neutral's_structure_in_ωB97M-V_eV": -0.24, "the_extra_electron's_orbital_in_the_relaxed_anion_in_ωB97M-V": {"percent_on": {"Ru 4d": 37, "C 2p": 21, "P 3p": 9, "Ru 5s": 9, "O 2p": 8, "P 3s": 5, "beyond the free atoms' filled and partly filled shells": 8}, "rms_radius_Å": 2.1, "without_that_electron_it_is_a": "singlet"}}, "breaking": {"a_threshold_is": "The least energy that an electron has to bring, for two parts at rest in their lowest forms. An ion can appear later than that, since no barrier or rate of breaking is calculated, and attachment happens only at the molecule's resonances, which aren't calculated either. A negative threshold means that the step gives out energy. To break a bond into neutrals or an ion pair, an electron usually has to excite the molecule first, which can take several eV more than the energy given. Only the breaks that are listed were calculated, and another, such as one within a ligand or the loss of H2 or HX, may need less.", "breaks": [{"parts": [{"species": "Ru(CO)(PMe3)", "name": "carbonyl(trimethylphosphine)ruthenium", "spins": {"Ru(CO)(PMe3)": "singlet", "Ru(CO)(PMe3)⁺": "doublet", "Ru(CO)(PMe3)⁻": "doublet"}, "in_ωB97M-V_eV": {"adiabatic ionisation energy": 5.69, "adiabatic electron affinity": 0.43}}, {"species": "CO", "name": "carbon monoxide", "spins": {"CO": "singlet", "CO⁺": "doublet"}, "in_ωB97M-V_eV": {"adiabatic ionisation energy": 14.21}, "notes": ["No form of CO⁻ was found that holds its electron and lies less than 1 eV above CO, in ωB97X-D3(BJ) and without zero-point energy."]}], "thresholds": [{"bond dissociation energy at 0 K": "Ru(CO)2(PMe3) → Ru(CO)(PMe3) + CO", "eV": {"ωB97M-V": 1.79, "PBE0-D3(BJ)": 2.04, "r²SCAN-D4": 2.11, "B2GP-PLYP-D3(BJ)": 1.98}, "agreement": "They agree on its sign, and span 0.32 eV (18% of ωB97M-V's).", "of_which_eV": {"zero-point": -0.08, "spin–orbit": 0.0}}, {"dissociative ionisation": "e⁻ + Ru(CO)2(PMe3) → Ru(CO)(PMe3)⁺ + CO + 2 e⁻", "eV": {"ωB97M-V": 7.48, "PBE0-D3(BJ)": 7.81, "r²SCAN-D4": 8.0, "B2GP-PLYP-D3(BJ)": 8.2}, "agreement": "They agree on its sign, and span 0.72 eV (10% of ωB97M-V's).", "of_which_eV": {"zero-point": -0.08, "spin–orbit": -0.01}, "dissociation_energy_of_Ru(CO)2(PMe3)⁺_into_these_in_ωB97M-V_eV": 1.4}, {"dissociative ionisation": "e⁻ + Ru(CO)2(PMe3) → Ru(CO)(PMe3) + CO⁺ + 2 e⁻", "eV": {"ωB97M-V": 16.0, "PBE0-D3(BJ)": 16.02, "r²SCAN-D4": 15.94, "B2GP-PLYP-D3(BJ)": 16.0}, "agreement": "They agree on its sign, and span 0.08 eV (1% of ωB97M-V's).", "of_which_eV": {"zero-point": -0.08, "spin–orbit": 0.0}, "dissociation_energy_of_Ru(CO)2(PMe3)⁺_into_these_in_ωB97M-V_eV": 9.92}, {"dissociative attachment": "e⁻ + Ru(CO)2(PMe3) → Ru(CO)(PMe3)⁻ + CO", "eV": {"ωB97M-V": 1.35, "PBE0-D3(BJ)": 1.51, "r²SCAN-D4": 1.44, "B2GP-PLYP-D3(BJ)": 1.2}, "agreement": "They agree on its sign, and span 0.31 eV (23% of ωB97M-V's).", "of_which_eV": {"zero-point": -0.13, "spin–orbit": -0.01}, "dissociation_energy_of_Ru(CO)2(PMe3)⁻_into_these_in_ωB97M-V_eV": 2.24}, {"ion pair": "e⁻ + Ru(CO)2(PMe3) → Ru(CO)(PMe3)⁻ + CO⁺ + e⁻", "eV": {"ωB97M-V": 15.57, "PBE0-D3(BJ)": 15.49, "r²SCAN-D4": 15.27, "B2GP-PLYP-D3(BJ)": 15.22}, "agreement": "They agree on its sign, and span 0.35 eV (2% of ωB97M-V's).", "of_which_eV": {"zero-point": -0.13, "spin–orbit": -0.01}}]}, {"parts": [{"species": "Ru(CO)2", "name": "dicarbonylruthenium", "spins": {"Ru(CO)2": "singlet", "Ru(CO)2⁺": "doublet", "Ru(CO)2⁻": "doublet"}, "in_ωB97M-V_eV": {"adiabatic ionisation energy": 7.21, "adiabatic electron affinity": 1.18}}, {"species": "PMe3", "name": "trimethylphosphine", "spins": {"PMe3": "singlet", "PMe3⁺": "doublet"}, "in_ωB97M-V_eV": {"adiabatic ionisation energy": 7.79}, "notes": ["No form of PMe3⁻ was found that holds its electron and lies less than 1 eV above PMe3, in ωB97X-D3(BJ) and without zero-point energy."]}], "thresholds": [{"bond dissociation energy at 0 K": "Ru(CO)2(PMe3) → Ru(CO)2 + PMe3", "eV": {"ωB97M-V": 1.83, "PBE0-D3(BJ)": 1.98, "r²SCAN-D4": 1.98, "B2GP-PLYP-D3(BJ)": 2.15}, "agreement": "They agree on its sign, and span 0.32 eV (17% of ωB97M-V's).", "of_which_eV": {"zero-point": -0.05, "spin–orbit": 0.0}}, {"dissociative ionisation": "e⁻ + Ru(CO)2(PMe3) → Ru(CO)2⁺ + PMe3 + 2 e⁻", "eV": {"ωB97M-V": 9.04, "PBE0-D3(BJ)": 9.42, "r²SCAN-D4": 9.58, "B2GP-PLYP-D3(BJ)": 9.97}, "agreement": "They agree on its sign, and span 0.93 eV (10% of ωB97M-V's).", "of_which_eV": {"zero-point": -0.05, "spin–orbit": -0.01}, "dissociation_energy_of_Ru(CO)2(PMe3)⁺_into_these_in_ωB97M-V_eV": 2.96}, {"dissociative ionisation": "e⁻ + Ru(CO)2(PMe3) → Ru(CO)2 + PMe3⁺ + 2 e⁻", "eV": {"ωB97M-V": 9.62, "PBE0-D3(BJ)": 9.55, "r²SCAN-D4": 9.49, "B2GP-PLYP-D3(BJ)": 9.83}, "agreement": "They agree on its sign, and span 0.34 eV (4% of ωB97M-V's).", "of_which_eV": {"zero-point": -0.07, "spin–orbit": 0.0}, "dissociation_energy_of_Ru(CO)2(PMe3)⁺_into_these_in_ωB97M-V_eV": 3.54}, {"dissociative attachment": "e⁻ + Ru(CO)2(PMe3) → Ru(CO)2⁻ + PMe3", "eV": {"ωB97M-V": 0.65, "PBE0-D3(BJ)": 0.61, "r²SCAN-D4": 0.48, "B2GP-PLYP-D3(BJ)": 0.78}, "agreement": "They agree on its sign, and span 0.30 eV (46% of ωB97M-V's).", "of_which_eV": {"zero-point": -0.1, "spin–orbit": -0.01}, "dissociation_energy_of_Ru(CO)2(PMe3)⁻_into_these_in_ωB97M-V_eV": 1.54}, {"ion pair": "e⁻ + Ru(CO)2(PMe3) → Ru(CO)2⁻ + PMe3⁺ + e⁻", "eV": {"ωB97M-V": 8.44, "PBE0-D3(BJ)": 8.18, "r²SCAN-D4": 7.99, "B2GP-PLYP-D3(BJ)": 8.46}, "agreement": "They agree on its sign, and span 0.47 eV (6% of ωB97M-V's).", "of_which_eV": {"zero-point": -0.12, "spin–orbit": -0.01}}]}], "notes": ["In ωB97M-V the lowest dissociative ionisation here is e⁻ + Ru(CO)2(PMe3) → Ru(CO)(PMe3)⁺ + CO + 2 e⁻, at 7.48 eV. It's the lowest in the other methods too.", "In ωB97M-V the lowest dissociative attachment here is e⁻ + Ru(CO)2(PMe3) → Ru(CO)2⁻ + PMe3, at 0.65 eV. It's the lowest in the other methods too."]}, "structures": [{"species": "Ru(CO)2(PMe3)", "spin": "singlet", "spins_relaxed": ["singlet", "triplet"], "electronic_energies_of_other_low_spins_over_this_one_eV": {"triplet": {"ωB97M-V": 0.38, "PBE0-D3(BJ)": 0.3, "r²SCAN-D4": 0.25, "B2GP-PLYP-D3(BJ)": 0.59}}, "starts_relaxed": {"by the learned potential": 30, "by DFT": 6}, "in_ωB97X-D3(BJ)": {"parts": [{"part": "Ru", "count": 1, "Hirshfeld_charge_e": 0.03}, {"part": "CO", "count": 1, "distances_Å": {"Ru–C": 1.781}, "Hirshfeld_charge_e": -0.18}, {"part": "CO", "count": 1, "distances_Å": {"Ru–C": 1.899}, "Hirshfeld_charge_e": -0.11}, {"part": "PMe3", "count": 1, "distances_Å": {"Ru–P": 2.356}, "Hirshfeld_charge_e": 0.25}], "angles_degrees": {"C–Ru–C": [89], "C–Ru–P": [87, 176]}, "zero_point_energy_eV": 3.597, "atoms_Å": "Ru 0.000 0.000 0.000; C 1.238 -0.603 -1.131; O 2.028 -1.051 -1.855; C 0.544 1.776 -0.394; O 0.904 2.829 -0.677; C -1.974 -2.617 1.468; P -0.588 -2.256 0.337; C -1.069 -3.133 -1.182; C 0.752 -3.296 0.995; H -1.743 -2.225 2.470; H -2.160 -3.700 1.542; H -2.885 -2.121 1.104; H -1.946 -2.640 -1.625; H -1.300 -4.191 -0.982; H -0.243 -3.069 -1.905; H 0.437 -4.347 1.092; H 1.615 -3.233 0.317; H 1.063 -2.913 1.977"}}, {"species": "Ru(CO)2(PMe3)⁺", "spin": "doublet", "⟨S²⟩_in_ωB97M-V": 0.75, "spins_relaxed": ["doublet", "quartet"], "starts_relaxed": {"by the learned potential": 25, "by DFT": 4}, "in_ωB97X-D3(BJ)": {"parts": [{"part": "Ru", "count": 1, "Hirshfeld_charge_e": 0.39, "Hirshfeld_spin": 0.98}, {"part": "CO", "count": 1, "distances_Å": {"Ru–C": 1.835}, "Hirshfeld_charge_e": 0.03, "Hirshfeld_spin": 0.0}, {"part": "CO", "count": 1, "distances_Å": {"Ru–C": 2.005}, "Hirshfeld_charge_e": 0.1, "Hirshfeld_spin": 0.0}, {"part": "PMe3", "count": 1, "distances_Å": {"Ru–P": 2.362}, "Hirshfeld_charge_e": 0.48, "Hirshfeld_spin": 0.01}], "angles_degrees": {"C–Ru–C": [92], "C–Ru–P": [88, 180]}, "zero_point_energy_eV": 3.604, "atoms_Å": "Ru 0.000 0.000 0.000; C 1.292 -0.563 -1.175; O 2.083 -0.948 -1.900; C 0.482 1.929 -0.260; O 0.787 3.001 -0.437; C -1.948 -2.453 1.467; P -0.569 -2.272 0.305; C -1.097 -3.110 -1.207; C 0.769 -3.283 0.981; H -1.676 -2.035 2.448; H -2.198 -3.518 1.596; H -2.836 -1.927 1.088; H -1.953 -2.579 -1.650; H -1.391 -4.147 -0.988; H -0.274 -3.118 -1.936; H 0.426 -4.316 1.140; H 1.619 -3.292 0.283; H 1.108 -2.865 1.940"}}, {"species": "Ru(CO)2(PMe3)⁻", "spin": "doublet", "⟨S²⟩_in_ωB97M-V": 0.76, "starts_relaxed": {"by the learned potential": 21, "by DFT": 3}, "in_ωB97X-D3(BJ)": {"parts": [{"part": "Ru", "count": 1, "Hirshfeld_charge_e": -0.09, "Hirshfeld_spin": 0.64}, {"part": "CO", "count": 2, "distances_Å": {"Ru–C": 1.854}, "Hirshfeld_charge_e": -0.43, "Hirshfeld_spin": 0.13}, {"part": "PMe3", "count": 1, "distances_Å": {"Ru–P": 2.201}, "Hirshfeld_charge_e": -0.04, "Hirshfeld_spin": 0.1}], "angles_degrees": {"C–Ru–C": [125], "C–Ru–P": [91]}, "zero_point_energy_eV": 3.555, "atoms_Å": "Ru 0.000 0.000 0.000; C 0.305 1.800 0.325; O 0.817 2.860 0.439; C 0.730 -0.967 -1.403; O 1.472 -1.395 -2.219; C 3.290 0.015 0.730; P 1.661 -0.575 1.324; C 1.722 0.037 3.059; C 2.056 -2.350 1.606; H 3.245 1.111 0.644; H 3.455 -0.395 -0.277; H 4.119 -0.276 1.397; H 0.850 -0.351 3.608; H 2.647 -0.259 3.585; H 1.646 1.134 3.035; H 1.197 -2.837 2.093; H 2.201 -2.826 0.624; H 2.958 -2.495 2.225"}}], "notes_on_the_results": {"doubts": ["ωB97M-V lies 0.39 eV outside the other functionals' range for e⁻ + Ru(CO)2(PMe3) → Ru(CO)2⁺ + PMe3 + 2 e⁻ (and over 0.3 eV for 1 more threshold), so the main value is unsure. In smaller compounds of transition metals where it did so, CCSD(T) usually lay towards the others.", "The triplet of Ru(CO)(PMe3) lies too close to its singlet to be sure of its spin."]}, "run_times": ["search over shapes, conformers and spins, with the learned potential OrbMol-v2, 2 runs (16 to 18 atoms): 40 to 82 s each on 4 vCPUs (AMD EPYC).", "ωB97X-D3(BJ) relaxations of a neutral species, with its vibrations, and its single points in four functionals and with spin–orbit coupling, and its ions at that structure, its Hartree–Fock orbitals and its dipole in small fields, in PySCF, 2 runs (16 to 18 atoms): 2,292 to 3,779 s each on 8 vCPUs (AMD EPYC).", "search over the ions' shapes, conformers and spins, with the learned potential OrbMol-v2, 4 runs (5 to 18 atoms): 17 to 88 s each on 4 vCPUs (AMD EPYC).", "ωB97X-D3(BJ) relaxations of a cation, with its vibrations, and its single points in four functionals and with spin–orbit coupling, in PySCF, 2 runs (16 to 18 atoms): 934 to 2,141 s each on 8 vCPUs (AMD EPYC).", "ωB97X-D3(BJ) relaxations of an anion, with its vibrations, and its single points in four functionals and with spin–orbit coupling, in PySCF, 2 runs (16 to 18 atoms): 2,128 to 2,618 s each on 8 vCPUs (Intel Xeon).", "ωB97X-D3(BJ) relaxations of a neutral species, with its vibrations, and its single points in four functionals and with spin–orbit coupling, and its ions at that structure, its Hartree–Fock orbitals and its dipole in small fields, in PySCF, 3 runs (2 to 13 atoms): 21 to 616 s each on 4 vCPUs (AMD EPYC).", "ωB97X-D3(BJ) relaxations of a cation, with its vibrations, and its single points in four functionals and with spin–orbit coupling, in PySCF, 3 runs (2 to 13 atoms): 26 to 617 s each on 4 vCPUs (AMD EPYC).", "ωB97X-D3(BJ) relaxations of an anion, in PySCF, 2 runs (2 to 13 atoms): 14 to 48 s each on 4 vCPUs (AMD EPYC).", "ωB97X-D3(BJ) relaxations of an anion, with its vibrations, and its single points in four functionals and with spin–orbit coupling, in PySCF (5 atoms): 1,019 s on 4 vCPUs (AMD EPYC)."]}